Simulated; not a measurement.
{"formula": "BaLa2CoS5", "space_group": "I4/mcm", "property": "lattice thermal conductivity", "of": {"temperature_K": 300}, "method": {"name": "the phonons' Boltzmann equation with three-phonon, four-phonon and isotope scattering but none by spins, and wave-like tunnelling between branches, on forces from r²SCAN", "program": "The DFT code, phono3py 4.13 and FourPhonon 1.3, with our own scripts for the force constants", "known_error": "In our test of r²SCAN near 300 K on 44 crystals that are bonded in three dimensions, it lay typically 13% above single crystals' measured values and 50% above polycrystals', and one in ten was off by a factor of 2. None of those was a metal or a magnet, or held hydrogen."}, "notes": ["The conductivity is a mean over directions, for the perfect lattice as it is at 0 K, whether or not that survives to this temperature.", "The force constants were fitted to the forces in 66 randomly displaced supercells, with Born charges found by perturbation theory with PBEsol+U, on the crystal as relaxed in that, with a U of 3.32 eV on Co.", "The forces are those of the antiferromagnetic state that was calculated, at 0 K. Heat that the spins carry is left out, and so is their scattering of phonons. That scattering would lower the lattice's part, above all where the spins are disordered. In our test at 300 K, MnF₂, MnO and MnTe, and NiO and Fe₂O₃ with a U, came out at 0.7 to 1.4 times their measured conductivities, but Cr₂O₃ at 3.4 times.", "The strongest bonds set the cubic forces' share, which says little of a loosely held atom.", "The carriers' medians are weighted by the heat that each mode carries, and that of the free path needn't be the product of the other two. These medians follow whichever modes still carry the heat, so more scattering can raise them.", "Branches are counted from the lowest at each wavevector.", "The phonons' mesh has 490 wavevectors, and a listed mode's share of the heat is that of all its equivalent wavevectors together. The modes nearest Γ also stand for the longer waves that the mesh misses, so their shares, and those of the lowest frequencies, depend on the mesh.", "Tunnelling between branches is in the conductivity, and is left out of the shares of the heat and of the medians.", "The grains' walls are taken to scatter every phonon.", "An element's sites are numbered in the order in which the structure lists them.", "The heat capacity and the diffusivity too are the vibrations' alone.", "Wavevectors q are in the reciprocal axes of the conventional cell.", "The remaining notes are on the crystal's structure and ground state.", "r²SCAN can choose the wrong magnetic order, or give one to a crystal that really has none."], "caution": "The crystal's structure or ground state is in some doubt; see the notes after the results.", "structure": {"cell": {"a": 7.985, "c": 13.603}, "sites": [["Ba", "4a", 0, 0, 0.25], ["La", "8h", 0.1643, 0.6643, 0], ["Co", "4b", 0, 0.5, 0.25], ["S", "4c", 0, 0, 0], ["S", "16l", 0.147, 0.647, 0.3624]], "relaxed_in": "r²SCAN", "starting_structure": "a measured one from the Crystallography Open Database"}, "values": {"conductivity_W_per_m_K": 1.5, "conductivity_by_axis_W_per_m_K": {"a": 1.5, "b": 1.5, "c": 1.5}, "isotopically_pure_conductivity_W_per_m_K": 1.5, "conductivity_in_100_nm_grains_W_per_m_K": 1.2, "frequency_below_which_heat_is_carried_in_100_nm_grains_cm-1": {"50%": 50, "90%": 154}, "percent_of_heat_by_the_lowest_three_branches_in_100_nm_grains": 60, "lattice_thermal_diffusivity_mm2_per_s": 0.94, "isochoric_heat_capacity_MJ_per_m3_K": 1.61, "heat_carriers": {"median_free_path_nm": 18, "median_speed_km_per_s": 2.4, "median_lifetime_ps": 7.1, "percent_of_heat_capacity_that_carries_half_the_heat": 0.64}, "frequency_below_which_heat_is_carried_cm-1": {"50%": 40, "90%": 133}, "percent_of_heat_by_frequency_cm-1": {"0 to 20": 14, "20 to 40": 36, "40 to 60": 20, "60 to 80": 5, "80 to 100": 9, "100 to 120": 5, "120 to 140": 3, "140 to 160": 2, "160 to 180": 1, "180 to 200": 1, "over 200": 4}, "percent_of_heat_by_branch": {"1": 22, "2": 25, "3": 23, "4": 1, "5": 1, "6": 0, "7 to 54": 29}, "modes_that_carry_the_most_heat": [{"branch": 2, "at": "q = (1/7, 0, 0)", "equivalent_wavevectors": 4, "frequency_cm-1": 17, "speed_km_per_s": 2.8, "lifetime_ps": 57, "percent_of_heat": 5.3}, {"branch": 3, "at": "q = (1/7, 0, 0)", "equivalent_wavevectors": 4, "frequency_cm-1": 27, "speed_km_per_s": 4.4, "lifetime_ps": 23, "percent_of_heat": 5.3}, {"branch": 1, "at": "q = (1/7, 0, 1/5)", "equivalent_wavevectors": 8, "frequency_cm-1": 20, "speed_km_per_s": 2.5, "lifetime_ps": 36, "percent_of_heat": 4.1}, {"branch": 3, "at": "q = (1/7, 0, 1/5)", "equivalent_wavevectors": 8, "frequency_cm-1": 36, "speed_km_per_s": 4.4, "lifetime_ps": 10, "percent_of_heat": 3.8}, {"branch": 3, "at": "q = (0, 0, 1/5)", "equivalent_wavevectors": 2, "frequency_cm-1": 23, "speed_km_per_s": 4.6, "lifetime_ps": 39, "percent_of_heat": 3.8}, {"branch": 2, "at": "q = (1/7, 0, 1/5)", "equivalent_wavevectors": 8, "frequency_cm-1": 21, "speed_km_per_s": 2.7, "lifetime_ps": 25, "percent_of_heat": 3.5}, {"branch": 3, "at": "q = (1/7, 1/7, 0)", "equivalent_wavevectors": 4, "frequency_cm-1": 39, "speed_km_per_s": 4.3, "lifetime_ps": 12, "percent_of_heat": 2.2}, {"branch": 3, "at": "q = (1/7, 1/7, 1/5)", "equivalent_wavevectors": 8, "frequency_cm-1": 45, "speed_km_per_s": 4.1, "lifetime_ps": 7.1, "percent_of_heat": 2.1}], "heat_capacity_weighted_anharmonic_linewidth_percent_of_frequency": 3.0, "cubic_forces_at_classical_thermal_displacements_percent_of_harmonic": 18, "four_phonon_percent_of_heat_carrying_phonons_scattering": 8, "tunnelling_percent_of_conductivity": 15}, "ground_state": {"method": "r²SCAN", "program": "dft", "energy_above_hull_meV_per_atom": 0, "magnetic_order": "antiferromagnetic"}, "notes_on_the_results": {"notes": ["The conductivity would be 9% higher without four-phonon scattering, and unchanged in the relaxation-time approximation.", "Our own correction for the longest sound waves, which phono3py's mesh samples poorly, gives 13% of the conductivity.", "Tunnelling isn't calculated again for the mean values without four-phonon scattering, with one isotope of each element and in grains, but is held at 0.23 W/(m K).", "By the fitted force constants, the lowest optical mode at Γ is 61 cm⁻¹, with 64% of its kinetic energy on Ba and 32% on La; and the lowest mode of the waves that double the cell, at q = (1/2, 0, 1/2), is 51 cm⁻¹, with 47% of its kinetic energy on Ba, 33% on La and 14% on S (10% on S2).", "A separate calculation of its harmonic spectrum, by frozen waves, found no imaginary mode at its own wavevectors.", "The remaining notes are on the crystal's structure and ground state.", "Without a U, the gap in r²SCAN of a compound with moments on an open d shell can be several times too narrow."]}, "run_times": {"this_property": ["Drawing of randomly displaced supercells: 2 s on 4 vCPUs (Intel Xeon).", "r²SCAN single point, 31 runs (spin-polarised): from 43 s (90 atoms, 4 k-points) to 5.1 min (90 atoms, 12 k-points) on 16 vCPUs, summing to 42 min.", "r²SCAN single point, 28 runs (spin-polarised): from 52 s to 6.9 min (both of those: 54 atoms, 4 k-points) on 4 vCPUs, summing to 75 min.", "r²SCAN single point, 11 runs (spin-polarised): from 4 s to 5 s (both of those: 90 atoms, 4 k-points) on one H100 GPU, summing to 55 s.", "PBEsol+U single point, 5 runs (18 atoms, spin-polarised): from 8 s (16 k-points, light settings) to 64 s (5×5×5 k-mesh) on 4 vCPUs, summing to 2.3 min.", "PBEsol+U search for the lowest filling of the orbitals, 2 runs (18 atoms, 2×2×2 k-mesh, spin-polarised, light settings): 6 to 22 s each on 4 vCPUs (AMD EPYC).", "PBEsol+U relaxation (18 atoms, 3×3×3 k-mesh, spin-polarised, 6 steps): 32 s on 4 vCPUs (AMD EPYC 9R45).", "PBEsol+U single point with band energies, 2 runs (18 atoms, 5×5×5 k-mesh, spin-polarised): 90 s (bands at 27 k-points) and 6.3 min (bands at 42 k-points) on 4 vCPUs.", "PBEsol+U DFPT permittivity and Born charges with their ground state (18 atoms, 75 k-points, 144-point k-mesh for the field's response in a reduced basis, spin-polarised): 5.8 min on 16 vCPUs (AMD EPYC).", "phono3py and FourPhonon, phonon Boltzmann transport with three-phonon scattering and randomly sampled four-phonon processes, after a fit of force constants to given forces (18 atoms, 490 three-phonon q-points): 2.9 min on 16 vCPUs (AMD EPYC).", "Together these used 19 vCPU-hours and 55 s of an H100."]}}